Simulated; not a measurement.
{"formula": "CrRhO4", "space_group": "P2_1/c", "property": "plasma frequency and Fermi velocity", "method": {"name": "r²SCAN+U (U = 1 eV on Cr)", "program": "The DFT code and BoltzTraP2 26.3.1", "known_error": "In our tests on 28 metals, its plasma frequencies missed the measured ones by 13% in the median and were mostly too high, most of all in the magnets Fe and FeSn, at 1.7 and 2.6 times the measured."}, "notes": ["BoltzTraP2 interpolated the bands from 3472 irreducible k-points. The sums over the Fermi surface are at 300 K, without spin–orbit coupling. The plasma frequency is Drude's, unscreened. All electrons are taken to have one mean free path λ, which isn't calculated. Correlations that make electrons heavier are left out.", "These figures depend on the U, and this method can leave a real Mott insulator metallic.", "These are the figures of the magnetic order that is given, and can change much with that order.", "The remaining notes are on the crystal's structure and ground state.", "r²SCAN+U can choose the wrong magnetic order, or give one to a crystal that really has none."], "caution": "The crystal's structure or ground state is in some doubt; see the notes after the results.", "values": {"plasma_frequency_eV": 2.08, "rms_fermi_velocity_1e5_m_per_s": 3.39, "resistivity_times_mean_free_path_1e-16_ohm_m2": 40.7, "lowest_plasma_frequency_eV": 1.96, "highest_plasma_frequency_eV": 2.14, "resistivity_times_mean_free_path_along_best_axis_1e-16_ohm_m2": 38.8, "resistivity_times_mean_free_path_along_worst_axis_1e-16_ohm_m2": 44.9, "spin_polarisation_of_current_percent": 99}, "structure": {"cell": {"a": 5.373, "b": 4.475, "c": 5.369, "beta": 111.99}, "sites": [["Cr", "2a", 0, 0, 0], ["Rh", "2d", 0.5, 0, 0.5], ["O", "4e", 0.145, 0.1978, 0.343], ["O", "4e", 0.3421, 0.6889, 0.6442]], "relaxed_in": "r²SCAN+U (U = 1 eV on Cr)", "starting_structure": "a calculated one from the Alexandria database"}, "ground_state": {"method": "r²SCAN+U", "program": "dft", "energy_above_hull_meV_per_atom": 0, "magnetic_order": "ferrimagnetic"}, "notes_on_the_results": {"notes": ["The plasma frequency is 1.96 eV at 3° from [101] and 2.14 across that direction, with a root mean square of 2.08.", "The resistivity times λ is 38.8 × 10⁻¹⁶ Ω m² along b, 38.8 along [10−1] and 44.9 along [101], with a harmonic mean of 40.7.", "The mean plasma frequency is 2.08 eV for the majority spin and 0.13 eV for the minority spin, which add in squares. In these sums the two spins have 0.13 and 0.01 states per eV and atom, with root-mean-square velocities of 3.51 and 0.77 × 10⁵ m/s. With one relaxation time, the current's spin polarisation is 99%, in favour of the majority spin.", "The remaining notes are on the crystal's structure and ground state.", "The crystal comes out as a metal with its U, which suits insulators: a U favours moments, and an order of charges or orbitals that would open a gap can be missed.", "The ground state leaves out spin–orbit coupling, which is strong on Rh, and can change or remove the moments, and with them the order and any gap."]}, "run_times": {"this_property": ["r²SCAN+U single point with band energies, 12 runs (12 atoms, 720 k-points, spin-polarised): from 19 s (bands at 657 k-points) to 63 s (bands at 320 k-points) on 16 vCPUs, summing to 9.2 min.", "BoltzTraP2, band interpolation and Boltzmann transport, 3 runs (12 atoms): from 4 s (9 bands, 185 irreducible k-points) to 11 s (10 bands, 1,314 irreducible k-points) on 4 vCPUs (AMD EPYC), summing to 20 s.", "BoltzTraP2, band interpolation and Boltzmann transport (12 atoms, 10 bands, 3,472 irreducible k-points): 39 s on 32 vCPUs (AMD EPYC).", "Together these used 2.8 vCPU-hours."]}}